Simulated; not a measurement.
{"formula": "NbFe2Pt9", "space_group": "P4/mmm", "property": "electric field gradients and quadrupole couplings", "method": {"name": "r²SCAN", "program": "dft", "known_error": "These runs use the DFT code's usual PAW data, as the ground state did."}, "notes": ["The gradients are for atoms at rest. Vzz is the tensor's principal value of largest size. A coupling is the size of eQVzz/h, for the isotope's tabulated quadrupole moment Q (Stone, IAEA, INDC(NDS)-0833, 2021). A site's number counts its element's sites in the structure's order.", "Spin–orbit coupling is left out, which can move the gradients at and beside Pt. In our tests it moved some heavy elements' by next to nothing, and Bi's in Bi₂Se₃ by over half.", "The remaining notes are on the crystal's structure and ground state.", "r²SCAN can give a metal moments that are too large, or that the real one lacks, and can choose the wrong order."], "caution": "Some of these results are doubtful; see the notes after them.", "structure": {"cell": {"a": 3.919, "c": 11.727}, "sites": [["Nb", "1a", 0, 0, 0], ["Fe", "2g", 0, 0, 0.3411], ["Pt", "1c", 0.5, 0.5, 0], ["Pt", "2e", 0, 0.5, 0.5], ["Pt", "2h", 0.5, 0.5, 0.3341], ["Pt", "4i", 0, 0.5, 0.1674]], "relaxed_in": "r²SCAN", "starting_structure": "a guess, made by putting other elements into a known structure and scaling its cell"}, "values": {"sites": {"Nb": {"Vzz_1e21_V_per_m2": -0.11, "asymmetry": 0.73, "isotope": "93Nb", "quadrupole_coupling_size_MHz": 0.884, "highest_NQR_line_MHz": 0.141}, "Fe": {"Vzz_1e21_V_per_m2": 1.53, "asymmetry": 0.07}, "Pt1": {"Vzz_1e21_V_per_m2": -6.88, "asymmetry": 0.01, "Vzz_axis": "along c"}, "Pt2": {"Vzz_1e21_V_per_m2": -6.36, "asymmetry": 0.36, "Vzz_axis": "at right angles to c"}, "Pt3": {"Vzz_1e21_V_per_m2": -5.4, "asymmetry": 0.22, "Vzz_axis": "along c"}, "Pt4": {"Vzz_1e21_V_per_m2": -6.45, "asymmetry": 0.09, "Vzz_axis": "at right angles to c"}}}, "ground_state": {"method": "r²SCAN", "program": "dft", "energy_above_hull_meV_per_atom": 0, "magnetic_order": "antiferromagnetic"}, "notes_on_the_results": {"notes": ["By Löwdin's projections in the DFT code, Pt1's d orbitals hold 8.92 electrons, and dxy + dx²−y² − (dxz + dyz)/2 − dz² is −0.04, with z along the axis of Vzz; Pt2's d orbitals hold 9.01 electrons, and dxy + dx²−y² − (dxz + dyz)/2 − dz² is +0.05, with z along the axis of Vzz; Pt4's d orbitals hold 8.97 electrons, and dxy + dx²−y² − (dxz + dyz)/2 − dz² is +0.01, with z along the axis of Vzz. These counts move charge from anions to cations, so they compare only between sites with like neighbours, and to about 0.03 electron. A positive imbalance makes Vzz more positive, but uneven p orbitals, which aren't counted, often outweigh it.", "The gradient at Pt1, Pt2, Pt3 and Pt4 is what is left of large parts that cancel.", "At Nb and Fe, a coarser mesh of k-points may change the gradient by up to a quarter, or by 0.04 × 10²¹ V/m² where it is small.", "We haven't compared a gradient at Pt1, Pt2, Pt3 and Pt4 with measurement, so the known error doesn't cover it.", "The gradients are those of the magnetic state, whose order, uneven filling of the orbitals or slight distortion can give a site a gradient or an asymmetry that the structure's symmetry forbids. Where it makes a site's atoms differ, the largest is given. Vzz runs from −6.36 to −3.39 at Pt2 and from −6.45 to −5.87 at Pt4. An NQR line leaves out the hyperfine field of that order, which would split it."]}, "run_times": {"this_property": ["r²SCAN single point with electric field gradients (24 atoms, 528 k-points, spin-polarised): 4.5 min on 16 vCPUs (Intel Xeon).", "r²SCAN single point with electric field gradients on a coarser k-mesh as a check (24 atoms, 320 k-points, spin-polarised): 5.8 min on 16 vCPUs (Intel Xeon).", "r²SCAN single point (24 atoms, 320 k-points, spin-polarised): 2.8 min on 16 vCPUs (Intel Xeon).", "Together these used 3.5 vCPU-hours."]}}